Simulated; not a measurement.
{"formula": "LiCa2Pt4Ge3", "space_group": "P-4m2", "property": "electric field gradients and quadrupole couplings", "method": {"name": "r²SCAN", "program": "our DFT code", "known_error": "In our tests on 74 crystals, 83 quadrupole couplings of various elements lay typically 10% from the measured ones, and within 25% four times in five, though small ones can be far off."}, "notes": ["The gradients are for atoms at rest. Vzz is the tensor's principal value of largest size. A coupling is the size of eQVzz/h, for the isotope's tabulated quadrupole moment Q (Stone, IAEA, INDC(NDS)-0833, 2021). A site's number counts its element's sites in the structure's order. The gradients are calculated with harder PAW data than usual, which can change the gradients at elements other than Pt by about a tenth.", "Spin–orbit coupling is left out, which can move the gradients at and beside Pt. In our tests it moved some heavy elements' by next to nothing, and Bi's in Bi₂Se₃ by over half."], "caution": "Some of these results are doubtful; see the notes after them.", "structure": {"cell": {"a": 4.152, "c": 10.604}, "sites": [["Li", "1a", 0, 0, 0], ["Ca", "2g", 0, 0.5, 0.2464], ["Pt", "1c", 0.5, 0.5, 0.5], ["Pt", "1d", 0, 0, 0.5], ["Pt", "2g", 0, 0.5, 0.8643], ["Ge", "1b", 0.5, 0.5, 0], ["Ge", "2g", 0, 0.5, 0.6351]], "relaxed_in": "r²SCAN", "starting_structure": "a calculated one from the Alexandria database"}, "values": {"sites": {"Li": {"Vzz_1e21_V_per_m2": 0.05, "asymmetry": 0.0, "isotope": "7Li", "quadrupole_coupling_size_MHz": 0.053, "highest_NQR_line_MHz": 0.027}, "Ca": {"Vzz_1e21_V_per_m2": 1.13, "asymmetry": 0.73, "isotope": "43Ca", "quadrupole_coupling_size_MHz": 1.12, "highest_NQR_line_MHz": 0.226}, "Ge1": {"Vzz_1e21_V_per_m2": -0.5, "asymmetry": 0.0, "isotope": "73Ge", "quadrupole_coupling_size_MHz": 2.35, "highest_NQR_line_MHz": 0.392}, "Ge2": {"Vzz_1e21_V_per_m2": -4.68, "asymmetry": 0.09, "isotope": "73Ge", "quadrupole_coupling_size_MHz": 22.2, "highest_NQR_line_MHz": 3.69}}}, "ground_state": {"method": "r²SCAN", "program": "our DFT code", "energy_above_hull_meV_per_atom": 0, "magnetic_order": "none"}, "notes_on_the_results": {"notes": ["At Pt2, a coarser mesh of k-points changes the gradient by 13%.", "By Löwdin's projections, Pt1's d orbitals hold 9.00 electrons, and dxy + dx²−y² − (dxz + dyz)/2 − dz² is −0.05, with z along the axis of Vzz; Pt2's d orbitals hold 8.99 electrons, and dxy + dx²−y² − (dxz + dyz)/2 − dz² is −0.04, with z along the axis of Vzz; Pt3's d orbitals hold 9.15 electrons, and dxy + dx²−y² − (dxz + dyz)/2 − dz² is −0.17, with z along the axis of Vzz. These counts move charge from anions to cations, so they compare only between sites with like neighbours, and to about 0.03 electron. A positive imbalance makes Vzz more positive, but uneven p orbitals, which aren't counted, often outweigh it.", "The gradient at Pt1, Pt2 and Pt3 is what is left of large parts that cancel. In our repeats of gradients over 0.3 × 10²¹ V/m² that passed our other checks, our DFT code's and VASP's sizes differed by over a quarter at 3 of 36 sites of Pd and 12 of 55 of Pt.", "At Li, Ca, Ge1 and Ge2, a coarser mesh of k-points may change the gradient by up to a quarter, or by 0.04 × 10²¹ V/m² where it is small."]}, "run_times": {"this_property": ["Our DFT code, r²SCAN single point with electric field gradients (10 atoms, 2,250 k-points, 800 eV cutoff): 81 s on 16 vCPUs (Intel Xeon).", "Our DFT code, r²SCAN single point with electric field gradients (10 atoms, 968 k-points, 800 eV cutoff): 3.9 min on 4 vCPUs (Intel Xeon).", "Our DFT code, r²SCAN single point (10 atoms, 486 k-points): 68 s on 4 vCPUs (Intel Xeon).", "Together these used 42 vCPU-minutes."]}}